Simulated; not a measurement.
{"formula": "Tl2AcNp3O12", "space_group": "C2/m", "property": "electric field gradients and quadrupole couplings", "method": {"name": "r²SCAN+U (U = 1 eV on Np)", "program": "dft", "known_error": "In our tests on 74 crystals, none a known magnet or with a U, 83 quadrupole couplings lay typically 10% from the measured ones, but small ones can be far off, and in four salts with nearly degenerate d orbitals Fe's Mössbauer splittings were mostly 1.6 to 3 times too large."}, "notes": ["The gradients are for atoms at rest. Vzz is the tensor's principal value of largest size. A coupling is the size of eQVzz/h, for the isotope's tabulated quadrupole moment Q (Stone, IAEA, INDC(NDS)-0833, 2021). A site's number counts its element's sites in the structure's order.", "Spin–orbit coupling is left out, which can move the gradients at and beside Tl and Np. In our tests it moved some heavy elements' by next to nothing, and Bi's in Bi₂Se₃ by over half.", "We haven't compared a gradient at Tl and Ac with measurement, so the known error doesn't cover it.", "The gradients are those of the magnetic state, whose order, uneven filling of the orbitals or slight distortion can give a site a gradient or an asymmetry that the structure's symmetry forbids. Where it makes a site's atoms differ, the largest is given. An NQR line leaves out the hyperfine field of that order, which would split it.", "The remaining notes are on the crystal's structure and ground state.", "The ground state's moments on neptunium are the spins alone, without the orbital moments that spin–orbit coupling brings. The real moments on neptunium, and their order, may be quite different, or they may vanish.", "With spin–orbit coupling a gap in r²SCAN+U is usually too narrow, so it needn't be nearer the real one than the gap without.", "r²SCAN+U can choose the wrong magnetic order, or give one to a crystal that really has none.", "With a U, an order of the f orbitals can distort a crystal far more than it really does."], "caution": "Some of these results are doubtful; see the notes after them.", "values": {"sites": {"Tl": {"Vzz_1e21_V_per_m2": -8.65, "asymmetry": 0.6}, "Ac": {"Vzz_1e21_V_per_m2": -17.7, "asymmetry": 0.61}, "Np1": {"Vzz_1e21_V_per_m2": null}, "Np2": {"Vzz_1e21_V_per_m2": null}, "O1": {"Vzz_1e21_V_per_m2": 4.53, "asymmetry": 0.24, "Vzz_axis": "towards a neighbouring Np", "isotope": "17O", "quadrupole_coupling_size_MHz": 2.8, "highest_NQR_line_MHz": 0.832}, "O2": {"Vzz_1e21_V_per_m2": -3.3, "asymmetry": 0.72, "Vzz_axis": "at 74° to its shortest bond (to Np)", "isotope": "17O", "quadrupole_coupling_size_MHz": 2.04, "highest_NQR_line_MHz": 0.565}, "O3": {"Vzz_1e21_V_per_m2": 3.29, "asymmetry": 0.81, "Vzz_axis": "at 12° to its shortest bond (to Np)", "isotope": "17O", "quadrupole_coupling_size_MHz": 2.03, "highest_NQR_line_MHz": 0.556}, "O4": {"Vzz_1e21_V_per_m2": 3.87, "asymmetry": 0.44, "Vzz_axis": "towards a neighbouring Np", "isotope": "17O", "quadrupole_coupling_size_MHz": 2.39, "highest_NQR_line_MHz": 0.693}}}, "structure": {"cell": {"a": 11.881, "b": 8.145, "c": 7.225, "beta": 115.99}, "sites": [["Tl", "4i", 0.3938, 0, 0.6293], ["Ac", "2a", 0, 0, 0], ["Np", "2c", 0, 0, 0.5], ["Np", "4e", 0.25, 0.25, 0], ["O", "4i", 0.1385, 0, 0.4452], ["O", "4i", 0.2503, 0, 0.0935], ["O", "8j", 0.0733, 0.1714, 0.7404], ["O", "8j", 0.1473, 0.2866, 0.131]], "relaxed_in": "r²SCAN+U (U = 1 eV on Np)", "starting_structure": "a calculated one from the Alexandria database"}, "ground_state": {"method": "r²SCAN+U", "program": "dft", "energy_above_hull_meV_per_atom": 52, "magnetic_order": "antiferromagnetic"}, "notes_on_the_results": {"notes": ["In 10²¹ V/m², Vzz comes out as +90.4 (asymmetry 0.69) at Np1 and −65.4 (asymmetry 0.97) at Np2. That isn't given as a value, since the f shell may be partly filled, and this calculation can't be relied on for which of its orbitals are filled.", "By Löwdin's projections, O1's p orbital along the axis of Vzz holds 1.43 electrons, and the two across it 1.57 each on average; O2's p orbital along the axis of Vzz holds 1.65 electrons, and the two across it 1.55 each on average; O4's p orbital along the axis of Vzz holds 1.44 electrons, and the two across it 1.58 each on average. These counts move charge from anions to cations, so they compare only between sites with like neighbours, and to about 0.03 electron. In our tests an imbalance of under 0.2 electron followed the gradient poorly.", "Where the asymmetry is near 1, Vzz's sign and axis say little.", "The remaining notes are on the crystal's structure and ground state.", "The crystal's relaxation began in space group R-3m with 18 atoms in the primitive cell, and didn't keep that symmetry.", "The electrons with a U may settle in several states, and this is the lowest that a search found in this cell."]}, "run_times": {"this_property": ["r²SCAN+U single point with electric field gradients (18 atoms, 5×5×5 k-mesh, spin-polarised): 1.9 min on 16 vCPUs (Intel Xeon).", "r²SCAN+U single point (18 atoms, 5×5×5 k-mesh, spin-polarised): 1.9 min on 16 vCPUs (Intel Xeon).", "Together these used 61 vCPU-minutes."]}}